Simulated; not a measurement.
{"material": "amorphous As₄₀Sb₁₂S₄₈", "family": "chalcogenide glasses", "design": {"Ge": 0, "As": 40, "Sb": 12, "Si": 0, "Ga": 0, "chalcogens": {"S": 100}}, "nominal_atomic_percent": {"As": 40, "Sb": 12, "S": 48.0}, "method": "One small cell of this glass, which a learned potential quenched from the melt. r²SCAN-D3 in the DFT code relaxed the atoms without spin, in a cell whose volume the potential had set, and HSE06 was run on the result. A gap lies between a cell's highest filled and lowest empty levels at Γ. The gap without tail states leaves about four orbitals per hundred atoms out of each band. The formation energy is from the elements' crystals, with no correction. The quench is many orders of magnitude faster than any real melt's, and the glass has no hydrogen or pores, so a deposited film may be denser or lighter. This composition may crystallise or unmix when it is really melted. In tests r²SCAN-D3 lowered the potential's resting cells by 20 to 75 meV/atom, so the potential's structures are approximate. No glass with Sb and without Ge was compared with measurements. In such selenides this potential has given Sb four Se at 2.72 Å, where measured Ge–Ga–Sb–Se glasses have three at 2.58 Å, so this network may be its artefact.", "check_against_measurements": "None of these values has been checked against measurements.", "atoms_in_the_cell": {"As": 33, "S": 39, "Sb": 9}, "shows_crystalline_order": false, "formation_energy_ev_per_atom": -0.072, "r2scan_gap_ev": 1.137, "r2scan_gap_without_tail_states_ev": 1.877, "hse06_gap_ev": 1.611, "hse06_gap_without_tail_states_ev": 2.386, "relaxation": {"converged": true, "steps": 9, "energy_change_ev": -1.159, "largest_force_left_ev_per_angstrom": 0.047}, "structure_from_the_learned_potential": {"cubic_cell_side_angstrom": 13.117, "positions_angstrom": {"As": [[1.782, 5.248, 4.795], [4.275, 12.282, 0.467], [7.385, 5.69, 6.226], [1.251, 7.924, 10.615], [5.664, 10.836, 5.176], [3.986, 3.177, 2.972], [5.937, 6.673, 3.105], [6.506, 4.595, 8.213], [10.36, 4.007, 8.69], [6.756, 0.786, 11.837], [11.747, 4.985, 6.874], [12.746, 5.994, 10.235], [11.725, 9.286, 3.969], [0.875, 11.8, 7.508], [10.948, 7.351, 6.88], [1.663, 2.087, 3.402], [9.001, 5.323, 2.125], [7.472, 8.324, 1.867], [0.983, 2.845, 8.978], [0.85, 4.004, 11.197], [11.801, 2.093, 9.541], [1.122, 5.367, 2.316], [3.266, 4.76, 1.191], [9.8, 11.031, 4.348], [4.694, 7.835, 7.643], [4.175, 5.349, 7.738], [4.105, 1.936, 9.771], [8.594, 7.223, 7.752], [2.335, 8.586, 7.23], [3.167, 10.08, 5.346], [3.232, 11.893, 2.74], [9.53, 3.335, 0.664], [6.453, 2.178, 7.42]], "S": [[4.868, 8.563, 9.762], [5.965, 9.124, 0.302], [3.438, 5.162, 9.841], [0.329, 3.292, 2.014], [5.332, 0.066, 10.179], [5.703, 11.918, 7.095], [12.902, 9.249, 11.752], [9.1, 12.249, 7.966], [1.109, 3.15, 5.313], [8.465, 6.821, 0.486], [6.865, 4.665, 2.547], [4.297, 6.749, 1.563], [9.478, 2.452, 7.309], [5.128, 12.561, 3.808], [9.806, 9.347, 10.036], [5.766, 2.679, 12.656], [3.223, 9.641, 3.112], [2.858, 0.948, 0.289], [6.992, 10.424, 12.201], [0.422, 5.693, 8.11], [2.405, 10.443, 8.506], [2.025, 0.951, 9.744], [3.98, 4.709, 4.618], [8.228, 1.999, 10.574], [8.55, 1.716, 1.861], [6.749, 2.344, 5.208], [12.22, 10.396, 7.35], [1.61, 11.737, 5.343], [10.082, 12.338, 12.131], [10.558, 7.455, 4.671], [0.228, 11.647, 1.495], [2.972, 10.925, 12.325], [10.977, 12.913, 4.241], [4.19, 1.974, 7.492], [7.945, 9.076, 6.648], [11.532, 8.603, 1.854], [2.508, 7.196, 12.299], [12.088, 2.815, 11.671], [8.894, 11.302, 2.284]], "Sb": [[8.86, 3.631, 5.25], [1.124, 12.562, 12.492], [9.5, 10.019, 12.48], [4.788, 6.636, 11.291], [7.687, 4.001, 11.881], [7.343, 10.61, 8.493], [10.42, 0.053, 1.721], [0.667, 9.25, 0.964], [10.953, 11.392, 9.304]]}}, "structure_relaxed_by_dft": {"cubic_cell_side_angstrom": 13.117, "positions_angstrom": {"As": [[1.444, 4.897, 4.705], [4.307, 12.254, 0.486], [7.315, 5.869, 6.299], [1.188, 7.856, 10.625], [5.822, 10.971, 5.244], [3.681, 2.834, 2.921], [5.682, 6.553, 3.148], [6.478, 4.75, 8.289], [10.427, 4.001, 8.626], [6.853, 0.817, 11.931], [11.792, 5.175, 6.902], [12.684, 5.937, 10.313], [11.684, 9.391, 3.99], [0.984, 11.793, 7.606], [10.905, 7.479, 6.874], [1.375, 1.747, 3.228], [8.902, 5.399, 2.195], [7.206, 8.258, 1.872], [1.129, 2.955, 8.946], [0.831, 3.964, 11.227], [11.906, 2.083, 9.344], [0.872, 5.08, 2.202], [2.995, 4.453, 1.168], [9.827, 11.235, 4.215], [4.73, 7.83, 7.617], [4.17, 5.387, 7.696], [4.188, 1.9, 9.83], [8.632, 7.292, 7.808], [2.348, 8.652, 7.239], [3.307, 10.204, 5.479], [3.334, 11.91, 2.794], [9.59, 3.559, 0.628], [6.499, 2.3, 7.536]], "S": [[5.147, 8.416, 9.729], [5.855, 8.934, 0.161], [3.252, 5.312, 9.719], [0.121, 3.011, 1.816], [5.318, 0.016, 10.383], [6.168, 12.158, 7.032], [13.013, 9.331, 11.827], [9.385, 12.42, 8.081], [0.664, 2.83, 5.055], [8.347, 6.827, 0.543], [6.771, 4.668, 2.582], [4.034, 6.456, 1.594], [9.592, 2.547, 7.115], [5.234, 12.67, 3.894], [9.972, 9.405, 9.899], [5.795, 2.678, 12.76], [3.359, 9.65, 3.284], [2.836, 0.855, 0.242], [6.964, 10.429, 12.363], [0.4, 5.801, 8.205], [2.646, 10.482, 8.502], [2.076, 1.032, 9.813], [3.601, 4.285, 4.61], [8.286, 2.043, 10.617], [8.661, 1.821, 1.687], [6.625, 2.497, 5.292], [12.425, 10.357, 7.417], [1.771, 11.825, 5.437], [9.855, 12.268, 11.958], [10.469, 7.566, 4.669], [0.346, 11.589, 1.537], [3.057, 10.787, 12.413], [11.061, 13.091, 4.124], [4.252, 1.94, 7.556], [8.1, 9.197, 6.716], [11.405, 8.719, 1.857], [2.485, 7.236, 12.344], [12.127, 2.597, 11.525], [9.103, 11.436, 2.054]], "Sb": [[8.679, 3.803, 5.211], [1.152, 12.358, 12.428], [9.473, 9.957, 12.37], [4.658, 6.579, 11.318], [7.638, 4.039, 11.891], [7.672, 10.745, 8.59], [10.597, 0.21, 1.61], [0.598, 9.168, 1.114], [11.187, 11.505, 9.44]]}}, "run_times": ["a learned potential's quench at 0.5 K/ps in LAMMPS, 4 melts to a run, 4 runs (400 atoms): 7,022 to 7,232 s each on 4 vCPUs (AMD EPYC).", "a learned potential's quench of 6 small cells in LAMMPS (81 atoms): 317 s on 4 vCPUs (AMD EPYC).", "r²SCAN-D3 relaxation, 6 runs (78 to 81 atoms): 113 to 317 s each on 16 vCPUs (AMD EPYC, Intel Xeon).", "r²SCAN-D3 single point, 6 runs (78 to 81 atoms): 7 to 13 s each on 16 vCPUs (AMD EPYC).", "HSE06 single point, 6 runs (78 to 81 atoms): 23 to 54 s each on 16 vCPUs (AMD EPYC, Intel Xeon)."]}